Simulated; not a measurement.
{"formula": "TmFeO3", "space_group": "Pnma", "property": "relaxed structure and ground state", "method": {"name": "r²SCAN", "program": "our DFT code", "in_general": "The crystal is relaxed with density functional theory in our DFT code, a plane-wave PAW code, using r²SCAN, a meta-GGA functional, with spin. DFT starts from a learned potential's guess (PET-MAD or PET-OMat) where that lies near the starting structure, and from the starting structure too where the guess goes far. A few collinear magnetic orders are tried wherever a moment survives, and the relaxation keeps the starting symmetry unless such an order lowers it. All this is at 0 K, for perfectly ordered crystals, without zero-point energy, spin–orbit coupling, a Hubbard U or long-range dispersion forces.", "caveats": ["Holding 4f in the core leaves false steps in formation energy. Beyond La's own error against measurement, our sesquioxides in plain r²SCAN are bound too weakly by 0.4 eV for each Pr, 0.25 for Nd and 0.1 for Sm, and too strongly by up to 0.1 for Tb to Er and 0.2 for Tm.", "The steps are smaller in alloys. The energy above competing phases mostly cancels these steps. A frozen 4f shell overstates the lanthanides' contraction. In our r²SCAN tests against measured cells, insulators' volumes were typically 2% too large with Pr or Nd and 1 to 2% too small with Dy to Tm, against 0.5% too large with Y, La or Lu.", "Our PAW files hold the 4f electrons of Tm in the core, as those of a trivalent ion, so its 4f moments and levels are left out unless a method treats that shell by name."]}, "notes": ["Tm is calculated as trivalent, with its 4f electrons held in the core, so their moment and levels are left out. Its PAW file is pslibrary's, regenerated by Quantum ESPRESSO 7.5's atomic code with an added f projector that was set by agreement with VASP.", "Holding 4f in the core leaves false steps in formation energy. Beyond La's own error against measurement, our sesquioxides in plain r²SCAN are bound too weakly by 0.4 eV for each Pr, 0.25 for Nd and 0.1 for Sm, and too strongly by up to 0.1 for Tb to Er and 0.2 for Tm. Gd's and Lu's, with 4f in the valence, are 0.15 and 0.2 too weak on that scale. The steps are smaller in alloys. The energy above competing phases mostly cancels these steps. A frozen 4f shell overstates the lanthanides' contraction. In our r²SCAN tests against measured cells, insulators' volumes were typically 2% too large with Pr or Nd and 1 to 2% too small with Dy to Tm, against 0.5% too large with Y, La or Lu."], "values": {"volume_Å3_per_atom": 10.88, "density_g_per_cm3": 8.33, "band_gap_eV": 1.64, "least_direct_gap_eV": 1.64, "magnetic_order_without_4f_moments": "antiferromagnetic", "net_spin_moment_without_4f_moments_μB_per_formula_unit": 0.0, "largest_atomic_spin_moment_without_4f_moments_μB": 3.79}, "structure": {"cell": {"a": 5.558, "b": 7.544, "c": 5.19}, "sites": [["Tm", "4c", 0.074, 0.25, 0.4779], ["Fe", "4a", 0, 0, 0], ["O", "4c", 0.4546, 0.25, 0.6216], ["O", "8d", 0.1929, 0.5618, 0.6897]], "relaxed_in": "r²SCAN", "starting_structure": "a measured one from the Crystallography Open Database", "before_relaxation": {"space_group": "Pnma", "cell": {"a": 5.576, "b": 7.584, "c": 5.251}, "sites": [["Tm", "4c", 0.0691, 0.25, 0.481], ["Fe", "4a", 0, 0, 0], ["O", "4c", 0.4559, 0.25, 0.6148], ["O", "8d", 0.1943, 0.5587, 0.6907]]}}, "measured": ["Measured at an unlisted temperature: a = 5.576 Å, b = 7.584 Å and c = 5.251 Å (Marezio et al., Acta Crystallographica B 26, 2008, 1970; COD 2107088). The relaxed volume is 2.0% smaller. In the measured cell, the relaxed fractional coordinates put every atom within 0.04 Å of its measured place."], "notes_on_the_results": {"notes": ["Relaxed TmFeO₃: space group Pnma, 20 atoms in the primitive cell, 10.88 Å³ per atom, 8.33 g/cm³", "Neighbours: Tm has 8 O at 2.18 to 2.68 Å [1 more O at 3.18 Å]. Fe has 6 O (2 at 1.99, 2 at 2.00 and 2 at 2.02 Å) [FeO₆ octahedron]. O1 has 2 Fe at 2.00 Å and 2 Tm at 2.18 and 2.24 Å. O2 has 2 Fe at 1.99 and 2.02 Å (143° apart) and 3 Tm (1 at 2.23, 1 at 2.44 and 1 at 2.68 Å). The shortest Tm–Fe distance is 3.03 Å, Tm–Tm 3.65 Å and Fe–Fe 3.77 Å.", "Formation energy: −2.868 eV per atom, from hcp Tm (space group P6_3/mmc), ferromagnetic bcc Fe (space group Im-3m) and O₂ molecules.", "Magnetism: antiferromagnetic, with no net moment. Spins are opposed in all of the Fe–Fe pairs at 3.77 Å and in all at 3.80 Å. The spins form alternating (110) layers, 2.2 Å apart. The pairs that O bridges at over 140° are Fe–O–Fe at 3.77 Å (140°) and 3.80 Å (143°), all opposed. The moments within atomic spheres, whose radii are about 0.4 of each atom's shortest bond and so grow with it, are Fe ±3.79 μB. Tm's 4f moment is left out, since its 4f electrons are held in the core.", "This is the lowest state found from 18 collinear starts. On the structure relaxed from parallel spins, rougher runs with fewer k-points give the states these energies in meV per Fe, by the share of Fe–Fe pairs that are opposed: this order (all at 3.79 Å, all at 3.82 Å and none at 5.22 Å), −268; half at 3.79 Å, all at 3.82 Å and none at 5.22 Å, −234; none at 3.79 Å, all at 3.82 Å and none at 5.22 Å, −198; all at 3.79 Å, half at 3.82 Å and none at 5.22 Å, −189; parallel, 0. With each relaxed and with the full k-points, this state lies 278 meV per Fe below parallel spins. The list leaves out further states, from −186 up.", "Band gap (r²SCAN): 1.64 eV, direct, at the zone-boundary point k = (0, 0.5, 0.5). Here k is in the reciprocal axes of the conventional cell."]}, "run_times": {"this_calculation": ["Our DFT code, r²SCAN single point, 5 runs (20 atoms): from 12 s (72 k-points, light settings) to 27 s (64 k-points, spin-polarised, light settings) on 4 vCPUs, summing to 99 s.", "Our DFT code, r²SCAN single point, 19 runs (spin-polarised): from 5 s (20 atoms, 72 k-points, light settings) to 69 s (40 atoms, 32 k-points, light settings) on 16 vCPUs, summing to 7.0 min.", "Our DFT code, r²SCAN relaxation, 2 runs (20 atoms, spin-polarised): 11 s (54 k-points, 7 steps) and 16 s (90 k-points, 5 steps) on 16 vCPUs (AMD EPYC).", "Our DFT code, r²SCAN single point with band energies, 2 runs (20 atoms, 200 k-points, spin-polarised): 13 s (bands at 10 k-points) and 17 s (bands at 101 k-points) on 16 vCPUs (AMD EPYC).", "Together these used 2.2 vCPU-hours."]}}